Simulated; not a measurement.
{"formula": "Pd2AsO6", "space_group": "P4_2/mnm", "property": "Bader charges", "method": {"name": "r²SCAN, with Bader's analysis of the density", "program": "our DFT code", "known_error": "In our tests on over 100 crystals, our DFT code's and VASP's mean charges of an element differed by 0.01 e in the median, and by about 0.3 e at most, in perchlorates, where our DFT code's match a calculation with all the electrons."}, "notes": ["A Bader charge is not an oxidation state: in a salt it's usually smaller, and in an alloy it also counts how the atoms share the space.", "Our own script averages the atoms' charges, and gives any maximum of the density on a bond between two like atoms of a non-metal or metalloid to those atoms.", "Electrons between the atoms, as in an electride, count as an atom's unless the density has a maximum there."], "structure": {"cell": {"a": 4.54, "c": 9.081}, "sites": [["Pd", "4e", 0, 0, 0.3324], ["As", "2a", 0, 0, 0], ["O", "4f", 0.2945, 0.2945, 0], ["O", "8j", 0.3128, 0.3128, 0.3435]], "relaxed_in": "r²SCAN", "starting_structure": "a calculated one from the Alexandria database"}, "values": {"mean_charges_e": {"Pd": 1.51, "As": 2.73, "O": -0.96}, "mean_basin_volumes_Å3": {"Pd": 11.2, "As": 6.6, "O": 10.8}}, "ground_state": {"method": "r²SCAN", "program": "our DFT code", "energy_above_hull_meV_per_atom": 31, "magnetic_order": "none"}, "run_times": {"this_property": ["Our DFT code, r²SCAN single point with Bader charges (18 atoms, 486 k-points): 45 s on 4 vCPUs (Intel Xeon)."]}}